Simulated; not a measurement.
{"formula": "Mn2Pd3Pt3", "space_group": "Pmmm", "property": "Bader charges", "method": {"name": "r²SCAN, with Bader's analysis of the density", "program": "our DFT code", "known_error": "In our tests on over 100 crystals, our DFT code's and VASP's mean charges of an element differed by 0.01 e in the median, and by about 0.3 e at most, in perchlorates, where our DFT code's match a calculation with all the electrons."}, "notes": ["Sites are numbered by element in the order of the structure's list, and are given only where an element's atoms differ by 0.05 e or more.", "A Bader charge is not an oxidation state: in a salt it's usually smaller, and in an alloy it also counts how the atoms share the space.", "Our own script averages the atoms' charges, and gives any maximum of the density on a bond between two like atoms of a non-metal or metalloid to those atoms.", "Electrons between the atoms, as in an electride, count as an atom's unless the density has a maximum there.", "The values leave out spin–orbit coupling.", "The remaining notes are on the crystal's structure and ground state.", "r²SCAN can give a metal moments that are too large, or that the real one lacks, and can choose the wrong order."], "structure": {"cell": {"a": 3.903, "b": 3.912, "c": 7.792}, "sites": [["Mn", "2q", 0, 0, 0.2487], ["Pd", "1b", 0.5, 0, 0], ["Pd", "1d", 0.5, 0, 0.5], ["Pd", "1e", 0, 0.5, 0], ["Pt", "1g", 0, 0.5, 0.5], ["Pt", "2t", 0.5, 0.5, 0.2501]], "relaxed_in": "r²SCAN", "starting_structure": "a calculated one from the Alexandria database"}, "values": {"mean_charges_e": {"Mn": 1.06, "Pd": -0.18, "Pt": -0.52}, "charges_of_unlike_sites_e": {"Pd1": -0.21, "Pd2": -0.12, "Pd3": -0.22, "Pt1": -0.48, "Pt2": -0.54}, "mean_basin_volumes_Å3": {"Mn": 10.1, "Pd": 15.2, "Pt": 17.7}}, "ground_state": {"method": "r²SCAN", "program": "our DFT code", "energy_above_hull_meV_per_atom": 0, "magnetic_order": "antiferromagnetic"}, "run_times": {"this_property": ["Our DFT code, r²SCAN single point with Bader charges (16 atoms, 400 k-points, spin-polarised): 69 s on 16 vCPUs (AMD EPYC)."]}}